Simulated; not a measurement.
{"series": "H at one Si vacancy (at Si114, a vacancy of Si) in a stack of SiO₂ on Si(001) (model 2), by the number of passivating atoms", "what_changes": "the number of passivating atoms", "about": "These values are gathered from the members' own records, and the series may have further members that aren't given here. A pair of members is compared in the methods that have both. The methods disagree on it if two put it in opposite orders, each by more than any stated margin, and it's otherwise too close to tell if one is within that margin. Signs are counted likewise. A percentage is null where the mean size is within the margin. Agreement between methods doesn't show that they're right.", "quantities": [{"quantity": "the binding energy against the free atoms or radicals, in eV, with the Fermi level at mid-gap in Si", "methods_and_checks": ["Plane-wave PAW DFT, with waves that fade out about a cutoff of 510 eV and end at 561, the one k-point (¼, ¼, ¼) and 0.01 eV of Gaussian smearing. The meta-GGA r²SCAN and the screened hybrid HSE06 each relaxed all the atoms, at a fixed lattice. The learned potential PET-MAD proposed the forms. Each defect is in its lowest held charge, and a group such as OH is whole unless a note says otherwise. A layer's band edges are calculated apart, in the same functional on a k-mesh, and lined up by the potential at its inner atoms. They are the bulk material's, and lack a thin layer's confinement, though a monolayer's are those of the lone sheet. A crystal's have r²SCAN's shift from spin–orbit coupling, which nothing else has, and a glass's lie in the tails of its bands. Against 10 measured activation energies of H₂'s reaction with dangling bonds and of the H's loss, with zero-point terms, HSE06 was 0.35 eV off on average (16% of their size). That missed our marks, but beat predicting no change between like cases. The others' mean misses were: HISS 0.36 eV (17%), r²SCAN 0.39 eV (18%). At the Si and Ge of a channel, its barriers counted from H₂ in the gas were on average 0.33 eV too low (21%), and its energies to free an H atom 0.48 eV too high (18%). Some of the measured barriers count from H₂ dissolved in the oxide, which could move that first error by 0.1 eV (6%) either way. Those are all in Si, SiGe, SiC or SiO₂, and no other material's, passivant's or step's energy was checked. r²SCAN's anharmonic X–H stretches were on average 2.6% from 12 measured ones, some of them on free surfaces. That failed our check, as it did no better between like cases than predicting no change. Against 10 measured levels of dangling bonds at Si and SiC under SiO₂, HSE06 was 0.58 eV off on average (28% of the gap). That failed our check, as it did no better between like cases than predicting no change. On Si its +1/0 levels were on average 0.31 eV too low (28%), and its 0/−1 levels 0.13 eV too high (12%). On SiC those of a C adatom over a second-layer C, which may not be the measured centre, were 2.01 eV too high (62%). Against 46 measured levels of main-group defects in bulk crystals, placed in the middle of such stacks' channels, HSE06 gave a value for 43, and was 0.13 eV off on average (7% of the gap). That missed our marks, but beat predicting no change between like cases. Against 24 measured levels of transition metals placed likewise, HSE06 was 0.18 eV off on average (13% of the gap). That passed our check. Against 9 measured levels in insulators, which are less surely assigned, HSE06 gave a value for 7, and was 0.54 eV off on average (8% of the insulator's calculated gap), mostly too low. That missed our marks, but beat predicting no change between like cases. Against 36 measured valence offsets at insulators, HSE06 was 0.73 eV off on average (36% of their size), mostly too low. That missed our marks, but beat predicting no change between like cases. HSE06's isotropic hyperfine couplings were a median of 22% from 9 measured ones. That missed our marks, but beat predicting no change between like cases. For SiO₂ on Si(001) (model 2), the HSE06 barrier for holes from Si into amorphous SiO₂, as a mean over its interfaces, is 0.73 eV (16%) under the median of 4 laboratories' measurements. For SiO₂ on Si(001) (model 2), the HSE06 barrier for electrons from the valence edge of Si into amorphous SiO₂, as a mean over its interfaces, is 0.51 eV (12%) under the median of 2 laboratories' measurements. "], "members": [{"member": "H", "note": "At mid-gap HSE06 has the charge 0 when bare, and −1 with the passivant. Bare: In HSE06 these atoms have left their sites in the clean stack, by up to 4.1 Å: in charge +2, +1, 0, −1 and −2, O238. The energies and levels of such a charge include that rearrangement. Bare: In HSE06's charge +2 the defect's rebonding has left Si5 short of a bond, about 4 Å away and 1.5 Å into the Si from interface 1, Si(001) under SiO₂. A carrier on such an atom counts as staying at the defect, but the place given and the model of the images don't follow it there. "}, {"member": "2 H", "note": "Bare: In HSE06 these atoms have left their sites in the clean stack, by up to 4.1 Å: in charge +2, +1, 0, −1 and −2, O238. The energies and levels of such a charge include that rearrangement. Bare: In HSE06's charge +2 the defect's rebonding has left Si5 short of a bond, about 4 Å away and 1.5 Å into the Si from interface 1, Si(001) under SiO₂. A carrier on such an atom counts as staying at the defect, but the place given and the model of the images don't follow it there. ", "HSE06": 6.03, "HISS": 6.32, "r²SCAN": 6.12}, {"member": "3 H", "note": "Bare: In HSE06 these atoms have left their sites in the clean stack, by up to 4.1 Å: in charge +2, +1, 0, −1 and −2, O238. The energies and levels of such a charge include that rearrangement. Bare: In HSE06's charge +2 the defect's rebonding has left Si5 short of a bond, about 4 Å away and 1.5 Å into the Si from interface 1, Si(001) under SiO₂. A carrier on such an atom counts as staying at the defect, but the place given and the model of the images don't follow it there. With the passivant: In HSE06 these atoms have left their sites in the clean stack, by up to 4.1 Å: in charge +1, 0 and −1, O238. The energies and levels of such a charge include that rearrangement. ", "HSE06": 8.7, "HISS": 9.21, "r²SCAN": 8.89}, {"member": "4 H", "note": "Bare: In HSE06 these atoms have left their sites in the clean stack, by up to 4.1 Å: in charge +2, +1, 0, −1 and −2, O238. The energies and levels of such a charge include that rearrangement. Bare: In HSE06's charge +2 the defect's rebonding has left Si5 short of a bond, about 4 Å away and 1.5 Å into the Si from interface 1, Si(001) under SiO₂. A carrier on such an atom counts as staying at the defect, but the place given and the model of the images don't follow it there. ", "HSE06": 10.82, "HISS": 11.32, "r²SCAN": 11.1}]}, {"quantity": "the energy that passivation takes up, in eV, with atoms exchanged with their elements and the Fermi level at mid-gap in Si", "methods_and_checks": ["Plane-wave PAW DFT, with waves that fade out about a cutoff of 510 eV and end at 561, the one k-point (¼, ¼, ¼) and 0.01 eV of Gaussian smearing. The meta-GGA r²SCAN and the screened hybrid HSE06 each relaxed all the atoms, at a fixed lattice. The learned potential PET-MAD proposed the forms. Each defect is in its lowest held charge, and a group such as OH is whole unless a note says otherwise. A layer's band edges are calculated apart, in the same functional on a k-mesh, and lined up by the potential at its inner atoms. They are the bulk material's, and lack a thin layer's confinement, though a monolayer's are those of the lone sheet. A crystal's have r²SCAN's shift from spin–orbit coupling, which nothing else has, and a glass's lie in the tails of its bands. Against 10 measured activation energies of H₂'s reaction with dangling bonds and of the H's loss, with zero-point terms, HSE06 was 0.35 eV off on average (16% of their size). That missed our marks, but beat predicting no change between like cases. The others' mean misses were: HISS 0.36 eV (17%), r²SCAN 0.39 eV (18%). At the Si and Ge of a channel, its barriers counted from H₂ in the gas were on average 0.33 eV too low (21%), and its energies to free an H atom 0.48 eV too high (18%). Some of the measured barriers count from H₂ dissolved in the oxide, which could move that first error by 0.1 eV (6%) either way. Those are all in Si, SiGe, SiC or SiO₂, and no other material's, passivant's or step's energy was checked. r²SCAN's anharmonic X–H stretches were on average 2.6% from 12 measured ones, some of them on free surfaces. That failed our check, as it did no better between like cases than predicting no change. Against 10 measured levels of dangling bonds at Si and SiC under SiO₂, HSE06 was 0.58 eV off on average (28% of the gap). That failed our check, as it did no better between like cases than predicting no change. On Si its +1/0 levels were on average 0.31 eV too low (28%), and its 0/−1 levels 0.13 eV too high (12%). On SiC those of a C adatom over a second-layer C, which may not be the measured centre, were 2.01 eV too high (62%). Against 46 measured levels of main-group defects in bulk crystals, placed in the middle of such stacks' channels, HSE06 gave a value for 43, and was 0.13 eV off on average (7% of the gap). That missed our marks, but beat predicting no change between like cases. Against 24 measured levels of transition metals placed likewise, HSE06 was 0.18 eV off on average (13% of the gap). That passed our check. Against 9 measured levels in insulators, which are less surely assigned, HSE06 gave a value for 7, and was 0.54 eV off on average (8% of the insulator's calculated gap), mostly too low. That missed our marks, but beat predicting no change between like cases. Against 36 measured valence offsets at insulators, HSE06 was 0.73 eV off on average (36% of their size), mostly too low. That missed our marks, but beat predicting no change between like cases. HSE06's isotropic hyperfine couplings were a median of 22% from 9 measured ones. That missed our marks, but beat predicting no change between like cases. For SiO₂ on Si(001) (model 2), the HSE06 barrier for holes from Si into amorphous SiO₂, as a mean over its interfaces, is 0.73 eV (16%) under the median of 4 laboratories' measurements. For SiO₂ on Si(001) (model 2), the HSE06 barrier for electrons from the valence edge of Si into amorphous SiO₂, as a mean over its interfaces, is 0.51 eV (12%) under the median of 2 laboratories' measurements. "], "members": [{"member": "H", "note": "At mid-gap HSE06 has the charge 0 when bare, and −1 with the passivant. Bare: In HSE06 these atoms have left their sites in the clean stack, by up to 4.1 Å: in charge +2, +1, 0, −1 and −2, O238. The energies and levels of such a charge include that rearrangement. Bare: In HSE06's charge +2 the defect's rebonding has left Si5 short of a bond, about 4 Å away and 1.5 Å into the Si from interface 1, Si(001) under SiO₂. A carrier on such an atom counts as staying at the defect, but the place given and the model of the images don't follow it there. "}, {"member": "2 H", "note": "Bare: In HSE06 these atoms have left their sites in the clean stack, by up to 4.1 Å: in charge +2, +1, 0, −1 and −2, O238. The energies and levels of such a charge include that rearrangement. Bare: In HSE06's charge +2 the defect's rebonding has left Si5 short of a bond, about 4 Å away and 1.5 Å into the Si from interface 1, Si(001) under SiO₂. A carrier on such an atom counts as staying at the defect, but the place given and the model of the images don't follow it there. "}, {"member": "3 H", "note": "Bare: In HSE06 these atoms have left their sites in the clean stack, by up to 4.1 Å: in charge +2, +1, 0, −1 and −2, O238. The energies and levels of such a charge include that rearrangement. Bare: In HSE06's charge +2 the defect's rebonding has left Si5 short of a bond, about 4 Å away and 1.5 Å into the Si from interface 1, Si(001) under SiO₂. A carrier on such an atom counts as staying at the defect, but the place given and the model of the images don't follow it there. With the passivant: In HSE06 these atoms have left their sites in the clean stack, by up to 4.1 Å: in charge +1, 0 and −1, O238. The energies and levels of such a charge include that rearrangement. "}, {"member": "4 H", "note": "Bare: In HSE06 these atoms have left their sites in the clean stack, by up to 4.1 Å: in charge +2, +1, 0, −1 and −2, O238. The energies and levels of such a charge include that rearrangement. Bare: In HSE06's charge +2 the defect's rebonding has left Si5 short of a bond, about 4 Å away and 1.5 Å into the Si from interface 1, Si(001) under SiO₂. A carrier on such an atom counts as staying at the defect, but the place given and the model of the images don't follow it there. "}]}, {"quantity": "the level +1/0 with the passivant, in eV over the valence edge of Si", "methods_and_checks": ["Plane-wave PAW DFT, with waves that fade out about a cutoff of 510 eV and end at 561, the one k-point (¼, ¼, ¼) and 0.01 eV of Gaussian smearing. The meta-GGA r²SCAN and the screened hybrid HSE06 each relaxed all the atoms, at a fixed lattice. The learned potential PET-MAD proposed the forms. Each defect is in its lowest held charge, and a group such as OH is whole unless a note says otherwise. A layer's band edges are calculated apart, in the same functional on a k-mesh, and lined up by the potential at its inner atoms. They are the bulk material's, and lack a thin layer's confinement, though a monolayer's are those of the lone sheet. A crystal's have r²SCAN's shift from spin–orbit coupling, which nothing else has, and a glass's lie in the tails of its bands. Against 10 measured activation energies of H₂'s reaction with dangling bonds and of the H's loss, with zero-point terms, HSE06 was 0.35 eV off on average (16% of their size). That missed our marks, but beat predicting no change between like cases. The others' mean misses were: HISS 0.36 eV (17%), r²SCAN 0.39 eV (18%). At the Si and Ge of a channel, its barriers counted from H₂ in the gas were on average 0.33 eV too low (21%), and its energies to free an H atom 0.48 eV too high (18%). Some of the measured barriers count from H₂ dissolved in the oxide, which could move that first error by 0.1 eV (6%) either way. Those are all in Si, SiGe, SiC or SiO₂, and no other material's, passivant's or step's energy was checked. r²SCAN's anharmonic X–H stretches were on average 2.6% from 12 measured ones, some of them on free surfaces. That failed our check, as it did no better between like cases than predicting no change. Against 10 measured levels of dangling bonds at Si and SiC under SiO₂, HSE06 was 0.58 eV off on average (28% of the gap). That failed our check, as it did no better between like cases than predicting no change. On Si its +1/0 levels were on average 0.31 eV too low (28%), and its 0/−1 levels 0.13 eV too high (12%). On SiC those of a C adatom over a second-layer C, which may not be the measured centre, were 2.01 eV too high (62%). Against 46 measured levels of main-group defects in bulk crystals, placed in the middle of such stacks' channels, HSE06 gave a value for 43, and was 0.13 eV off on average (7% of the gap). That missed our marks, but beat predicting no change between like cases. Against 24 measured levels of transition metals placed likewise, HSE06 was 0.18 eV off on average (13% of the gap). That passed our check. Against 9 measured levels in insulators, which are less surely assigned, HSE06 gave a value for 7, and was 0.54 eV off on average (8% of the insulator's calculated gap), mostly too low. That missed our marks, but beat predicting no change between like cases. Against 36 measured valence offsets at insulators, HSE06 was 0.73 eV off on average (36% of their size), mostly too low. That missed our marks, but beat predicting no change between like cases. HSE06's isotropic hyperfine couplings were a median of 22% from 9 measured ones. That missed our marks, but beat predicting no change between like cases. For SiO₂ on Si(001) (model 2), the HSE06 barrier for holes from Si into amorphous SiO₂, as a mean over its interfaces, is 0.73 eV (16%) under the median of 4 laboratories' measurements. For SiO₂ on Si(001) (model 2), the HSE06 barrier for electrons from the valence edge of Si into amorphous SiO₂, as a mean over its interfaces, is 0.51 eV (12%) under the median of 2 laboratories' measurements. "], "members": [{"member": "H", "note": "Bare: In HSE06 these atoms have left their sites in the clean stack, by up to 4.1 Å: in charge +2, +1, 0, −1 and −2, O238. The energies and levels of such a charge include that rearrangement. Bare: In HSE06's charge +2 the defect's rebonding has left Si5 short of a bond, about 4 Å away and 1.5 Å into the Si from interface 1, Si(001) under SiO₂. A carrier on such an atom counts as staying at the defect, but the place given and the model of the images don't follow it there. ", "HSE06": -0.02, "HISS": 0.09, "TASK": -0.22, "r²SCAN": -0.21}, {"member": "3 H", "note": "Bare: In HSE06 these atoms have left their sites in the clean stack, by up to 4.1 Å: in charge +2, +1, 0, −1 and −2, O238. The energies and levels of such a charge include that rearrangement. Bare: In HSE06's charge +2 the defect's rebonding has left Si5 short of a bond, about 4 Å away and 1.5 Å into the Si from interface 1, Si(001) under SiO₂. A carrier on such an atom counts as staying at the defect, but the place given and the model of the images don't follow it there. With the passivant: In HSE06 these atoms have left their sites in the clean stack, by up to 4.1 Å: in charge +1, 0 and −1, O238. The energies and levels of such a charge include that rearrangement. ", "HSE06": 0.3, "HISS": 0.43, "TASK": 0.04, "r²SCAN": 0.05}], "agreement": {"margin": 0.05, "HISS against HSE06": {"on_each_member's_sign": {"agree": 1, "disagree": 0, "too_close_to_tell": 1}, "on_each_pair's_order": {"agree": 1, "disagree": 0}, "mean_difference": 0.12, "mean_absolute_difference_as_percent_of_the_mean_size": 75.0, "mean_absolute_difference_in_changes_between_members_as_percent_of_their_mean_size": 6.3}, "TASK against HSE06": {"on_each_member's_sign": {"agree": 0, "disagree": 0, "too_close_to_tell": 2}, "on_each_pair's_order": {"agree": 1, "disagree": 0}, "mean_difference": -0.23, "mean_absolute_difference_as_percent_of_the_mean_size": 143.8, "mean_absolute_difference_in_changes_between_members_as_percent_of_their_mean_size": 18.8}, "r²SCAN against HSE06": {"on_each_member's_sign": {"agree": 0, "disagree": 0, "too_close_to_tell": 2}, "on_each_pair's_order": {"agree": 1, "disagree": 0}, "mean_difference": -0.22, "mean_absolute_difference_as_percent_of_the_mean_size": 137.5, "mean_absolute_difference_in_changes_between_members_as_percent_of_their_mean_size": 18.8}}}, {"quantity": "the level 0/−1 with the passivant, in eV over the valence edge of Si", "methods_and_checks": ["Plane-wave PAW DFT, with waves that fade out about a cutoff of 510 eV and end at 561, the one k-point (¼, ¼, ¼) and 0.01 eV of Gaussian smearing. The meta-GGA r²SCAN and the screened hybrid HSE06 each relaxed all the atoms, at a fixed lattice. The learned potential PET-MAD proposed the forms. Each defect is in its lowest held charge, and a group such as OH is whole unless a note says otherwise. A layer's band edges are calculated apart, in the same functional on a k-mesh, and lined up by the potential at its inner atoms. They are the bulk material's, and lack a thin layer's confinement, though a monolayer's are those of the lone sheet. A crystal's have r²SCAN's shift from spin–orbit coupling, which nothing else has, and a glass's lie in the tails of its bands. Against 10 measured activation energies of H₂'s reaction with dangling bonds and of the H's loss, with zero-point terms, HSE06 was 0.35 eV off on average (16% of their size). That missed our marks, but beat predicting no change between like cases. The others' mean misses were: HISS 0.36 eV (17%), r²SCAN 0.39 eV (18%). At the Si and Ge of a channel, its barriers counted from H₂ in the gas were on average 0.33 eV too low (21%), and its energies to free an H atom 0.48 eV too high (18%). Some of the measured barriers count from H₂ dissolved in the oxide, which could move that first error by 0.1 eV (6%) either way. Those are all in Si, SiGe, SiC or SiO₂, and no other material's, passivant's or step's energy was checked. r²SCAN's anharmonic X–H stretches were on average 2.6% from 12 measured ones, some of them on free surfaces. That failed our check, as it did no better between like cases than predicting no change. Against 10 measured levels of dangling bonds at Si and SiC under SiO₂, HSE06 was 0.58 eV off on average (28% of the gap). That failed our check, as it did no better between like cases than predicting no change. On Si its +1/0 levels were on average 0.31 eV too low (28%), and its 0/−1 levels 0.13 eV too high (12%). On SiC those of a C adatom over a second-layer C, which may not be the measured centre, were 2.01 eV too high (62%). Against 46 measured levels of main-group defects in bulk crystals, placed in the middle of such stacks' channels, HSE06 gave a value for 43, and was 0.13 eV off on average (7% of the gap). That missed our marks, but beat predicting no change between like cases. Against 24 measured levels of transition metals placed likewise, HSE06 was 0.18 eV off on average (13% of the gap). That passed our check. Against 9 measured levels in insulators, which are less surely assigned, HSE06 gave a value for 7, and was 0.54 eV off on average (8% of the insulator's calculated gap), mostly too low. That missed our marks, but beat predicting no change between like cases. Against 36 measured valence offsets at insulators, HSE06 was 0.73 eV off on average (36% of their size), mostly too low. That missed our marks, but beat predicting no change between like cases. HSE06's isotropic hyperfine couplings were a median of 22% from 9 measured ones. That missed our marks, but beat predicting no change between like cases. For SiO₂ on Si(001) (model 2), the HSE06 barrier for holes from Si into amorphous SiO₂, as a mean over its interfaces, is 0.73 eV (16%) under the median of 4 laboratories' measurements. For SiO₂ on Si(001) (model 2), the HSE06 barrier for electrons from the valence edge of Si into amorphous SiO₂, as a mean over its interfaces, is 0.51 eV (12%) under the median of 2 laboratories' measurements. "], "members": [{"member": "H", "note": "Bare: In HSE06 these atoms have left their sites in the clean stack, by up to 4.1 Å: in charge +2, +1, 0, −1 and −2, O238. The energies and levels of such a charge include that rearrangement. Bare: In HSE06's charge +2 the defect's rebonding has left Si5 short of a bond, about 4 Å away and 1.5 Å into the Si from interface 1, Si(001) under SiO₂. A carrier on such an atom counts as staying at the defect, but the place given and the model of the images don't follow it there. ", "HSE06": 0.56, "HISS": 0.9, "TASK": 0.41, "r²SCAN": 0.37}, {"member": "3 H", "note": "Bare: In HSE06 these atoms have left their sites in the clean stack, by up to 4.1 Å: in charge +2, +1, 0, −1 and −2, O238. The energies and levels of such a charge include that rearrangement. Bare: In HSE06's charge +2 the defect's rebonding has left Si5 short of a bond, about 4 Å away and 1.5 Å into the Si from interface 1, Si(001) under SiO₂. A carrier on such an atom counts as staying at the defect, but the place given and the model of the images don't follow it there. With the passivant: In HSE06 these atoms have left their sites in the clean stack, by up to 4.1 Å: in charge +1, 0 and −1, O238. The energies and levels of such a charge include that rearrangement. ", "HSE06": 1.15, "HISS": 1.51, "TASK": 1.05, "r²SCAN": 0.89}], "agreement": {"margin": 0.05, "HISS against HSE06": {"on_each_member's_sign": {"agree": 2, "disagree": 0}, "on_each_pair's_order": {"agree": 1, "disagree": 0}, "mean_difference": 0.35, "mean_absolute_difference_as_percent_of_the_mean_size": 40.9, "mean_absolute_difference_in_changes_between_members_as_percent_of_their_mean_size": 3.4}, "TASK against HSE06": {"on_each_member's_sign": {"agree": 2, "disagree": 0}, "on_each_pair's_order": {"agree": 1, "disagree": 0}, "mean_difference": -0.125, "mean_absolute_difference_as_percent_of_the_mean_size": 14.6, "mean_absolute_difference_in_changes_between_members_as_percent_of_their_mean_size": 8.5}, "r²SCAN against HSE06": {"on_each_member's_sign": {"agree": 2, "disagree": 0}, "on_each_pair's_order": {"agree": 1, "disagree": 0}, "mean_difference": -0.225, "mean_absolute_difference_as_percent_of_the_mean_size": 26.3, "mean_absolute_difference_in_changes_between_members_as_percent_of_their_mean_size": 11.9}}}]}